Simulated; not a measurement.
{"formula": "PtGeS3", "space_group": "C2/m", "property": "Seebeck coefficient against doping and temperature", "of": {"carriers": "holes"}, "method": {"name": "Boltzmann equation at a constant relaxation time, on r²SCAN's bands with spin–orbit coupling and without rVV10", "program": "The DFT code and BoltzTraP2 26.3.1", "known_error": "In our only tests with gaps over 1 eV in r²SCAN, on three oxides and TiCoSb, whose gaps reach 2.2 eV, it fell short of all 14 measured coefficients, typically by a third. Our checks add no k-points between the lines that a note describes, so a value can occasionally be off by several times what they show, above all where many bands cross near an edge, as in a supercell."}, "notes": ["Each mass is that of one parabolic band with as many holes and the same conductivity or Seebeck coefficient.", "The values without an axis are for grains of all orientations side by side. In so low a symmetry the axes are the conductivity's principal ones, which are found anew at each doping and temperature.", "While one sign of carrier conducts, the coefficient depends on how the relaxation time changes with energy, and not on its length. The second set of values has scattering in proportion to the density of states, which in doped crystals missed measurements by more, nearly always falling short, and sometimes had the wrong sign.", "The highest power factor is sought among the dopings of 10¹⁷ to 10²¹ per cm³ that give the coefficient the carriers' own sign, and leave the Fermi level within 0.5 eV of the gap.", "Doping only moves the Fermi level in the static crystal's bands, which is crude at 10²¹ per cm³. Phonon drag and polarons are left out, and whether the crystal can be so doped or so heated isn't calculated.", "The remaining notes are on the crystal's structure and ground state.", "The gap in r²SCAN+rVV10 is typically 20 to 30% too narrow, by our tests."], "values": {"net_doping_per_cm3": [1e+18, 1e+19, 1e+20, 1e+21], "seebeck_coefficient_microvolt_per_K": {"300 K": [538, 341, null, null], "600 K": [622, 424, 230, null], "900 K": [673, 478, 283, null]}, "seebeck_coefficient_with_scattering_by_density_of_states_microvolt_per_K": {"300 K": [495, 298, null, -22], "600 K": [566, 368, 173, 0], "900 K": [593, 415, 218, 35]}, "seebeck_coefficient_by_axis_microvolt_per_K": {"best conducting": {"300 K": [null, null, null, null], "600 K": [null, null, null, null], "900 K": [null, null, null, null]}, "second": {"300 K": [null, null, null, null], "600 K": [null, null, null, null], "900 K": [null, null, null, null]}, "third": {"300 K": [null, null, null, null], "600 K": [null, null, null, null], "900 K": [null, null, null, null]}}, "conductivity_over_relaxation_time_1e18_per_ohm_m_s": {"300 K": [null, null, null, null], "600 K": [null, null, null, null], "900 K": [null, null, null, null]}, "conductivity_over_relaxation_time_by_axis_1e18_per_ohm_m_s": {"best conducting": {"300 K": [null, null, null, null], "600 K": [null, null, null, null], "900 K": [null, null, null, null]}, "second": {"300 K": [null, null, null, null], "600 K": [null, null, null, null], "900 K": [null, null, null, null]}, "third": {"300 K": [null, null, null, null], "600 K": [null, null, null, null], "900 K": [null, null, null, null]}}, "undoped_seebeck_coefficient_microvolt_per_K": {"600 K": null, "900 K": null}, "undoped_seebeck_coefficient_with_scattering_by_density_of_states_microvolt_per_K": {"600 K": -1042, "900 K": -710}, "undoped_seebeck_coefficient_by_axis_microvolt_per_K": {"best conducting": {"600 K": null, "900 K": null}, "second": {"600 K": null, "900 K": null}, "third": {"600 K": null, "900 K": null}}, "undoped_conductivity_over_relaxation_time_1e18_per_ohm_m_s": {"600 K": 1.4e-05, "900 K": 0.0017}, "undoped_conductivity_over_relaxation_time_by_axis_1e18_per_ohm_m_s": {"best conducting": {"600 K": 1.7e-05, "900 K": 0.0022}, "second": {"600 K": 1.4e-05, "900 K": 0.0015}, "third": {"600 K": null, "900 K": null}}, "undoped_carriers_of_each_sign_per_cm3": {"600 K": 160000000000000.0, "900 K": 2.3e+16}, "fermi_level_below_the_valence_band_top_eV": {"300 K": [-0.1, -0.04, 0.04, 0.21], "600 K": [-0.25, -0.13, 0.0, 0.19], "900 K": [-0.44, -0.26, -0.07, 0.15]}, "conductivity_mass_in_electron_masses": {"300 K": [null, null, null, null], "600 K": [null, null, null, null], "900 K": [null, null, null, null]}, "seebeck_mass_in_electron_masses": {"300 K": [1.4, 1.4, null, null], "600 K": [1.4, 1.4, 1.3, null], "900 K": [1.4, 1.4, 1.4, null]}, "highest_power_factor_over_relaxation_time_1e10_W_per_m_K2_s": {"300 K": null, "600 K": null, "900 K": null}, "doping_at_that_power_factor_per_cm3": {"300 K": null, "600 K": null, "900 K": null}, "seebeck_coefficient_at_that_power_factor_microvolt_per_K": {"300 K": null, "600 K": null, "900 K": null}, "gap_of_these_bands_eV": 1.31}, "structure": {"cell": {"a": 14.324, "b": 3.479, "c": 9.167, "beta": 109.06}, "sites": [["Pt", "4i", 0.1182, 0, 0.4786], ["Ge", "4i", 0.4184, 0, 0.1928], ["S", "4i", 0.1265, 0, 0.9674], ["S", "4i", 0.3242, 0, 0.3469], ["S", "4i", 0.4164, 0, 0.6994]], "relaxed_in": "r²SCAN+rVV10", "starting_structure": "a calculated one from the Alexandria database"}, "ground_state": {"method": "r²SCAN+rVV10", "program": "dft", "energy_above_hull_meV_per_atom": 52, "magnetic_order": "none"}, "notes_on_the_results": {"notes": ["The bands have a gap of 1.31 eV, against a gap of 1.36 eV without spin–orbit coupling.", "Within 0.3 eV of their top, the valence bands have maxima at the zone-boundary point k = (0, 0, 0.5) (one valley) and at the zone-boundary point k = (0, 0, 0.5) (one valley, 0.24 eV lower). Here k is in the reciprocal axes of the conventional cell. Valleys with a barrier of under 15 meV between them count as one. Where two bands cross, the interpolation can make the crossing look like a valley.", "The sums count the calculated bands' states within 1.2 eV of the band edges, with BoltzTraP2's limit on the Fermi function's argument (fd._FD_XMAX) set to 60. For the second set, our script finds the mean squared velocity at each energy in bins of 0.005 meV, on up to eight randomly shifted k-meshes.", "BoltzTraP2 interpolated the bands from 2,045 k-points that symmetry leaves distinct, and misses further points near the edges by about 5 meV. The crystal's lattice planes lie up to 8.7 Å apart, so each k-point near a band edge was put on a line of 16 across the zone, at right angles to those planes. As a check, the sums were repeated with lines of half as many, and with a Fourier series that is smoother from one line to the next, each time with other random shifts. That changes the given tables of Seebeck coefficients and conductivities by 5% or less, with a coefficient's size taken as at least 86 μV/K and at most 500. Any that it changes by over 5%, or doesn't give, is null, as is an axis's coefficient wherever its conductivity is. So is any mass or power factor that rests on one, or itself changes by over 10%, or whose best doping isn't settled.", "At 900 K and light doping, the undoped crystal's own electrons and holes shrink the second set's values. Those values then hang on the gap.", "The undoped values hang on the gap, and the coefficient above all on the assumption that electrons and holes have the same relaxation time. At 600 and 900 K they hold only for a perfect crystal, since a real one's defects can outnumber so few carriers. At 300 K so few carriers cross the gap that they aren't given."]}, "run_times": {"this_property": ["r²SCAN single point, 2 runs (10 atoms): 10 s (60 k-points) and 19 s (180 k-points) on 4 vCPUs (AMD EPYC).", "r²SCAN single point with band energies, 2 runs (10 atoms, 60 k-points): 9 s (bands at 5 k-points) and 17 s (bands at 87 k-points) on 4 vCPUs (AMD EPYC).", "r²SCAN+SOC single point with band energies, 3 runs (10 atoms, 60 k-points): from 13 s (bands at 56 k-points) to 22 s (bands at 109 k-points) on 16 vCPUs (AMD EPYC), summing to 49 s.", "r²SCAN+SOC single point with band energies, 8 runs (10 atoms, 60 k-points): from 29 s (bands at 234 k-points) to 1.8 min (bands at 233 k-points) on 16 vCPUs (Intel Xeon), summing to 9.8 min.", "BoltzTraP2, band interpolation and Boltzmann transport, 3 runs (10 atoms, 9 bands): from 26 s (1,033 irreducible k-points) to 54 s (2,045 irreducible k-points) on 4 vCPUs (AMD EPYC), summing to 1.9 min.", "BoltzTraP2, band interpolation and search for valleys (10 atoms, 9 bands, 184 irreducible k-points): 3 s on 4 vCPUs (AMD EPYC).", "Together these used 3.0 vCPU-hours."]}}